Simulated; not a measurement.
{"formula": "Mg3AgGa2", "space_group": "P4/mmm", "property": "Bader charges", "method": {"name": "r²SCAN, with Bader's analysis of the density", "program": "our DFT code", "known_error": "In our tests on over 100 crystals, our DFT code's and VASP's mean charges of an element differed by 0.01 e in the median, and by about 0.3 e at most, in perchlorates, where our DFT code's match a calculation with all the electrons."}, "notes": ["A Bader charge is not an oxidation state: in a salt it's usually smaller, and in an alloy it also counts how the atoms share the space.", "Our own script averages the atoms' charges, and gives any maximum of the density on a bond between two like atoms of a non-metal or metalloid to those atoms.", "Electrons between the atoms, as in an electride, count as an atom's unless the density has a maximum there."], "structure": {"cell": {"a": 3.339, "c": 9.928}, "sites": [["Mg", "1a", 0, 0, 0], ["Mg", "2g", 0, 0, 0.337], ["Ag", "1d", 0.5, 0.5, 0.5], ["Ga", "2h", 0.5, 0.5, 0.1697]], "relaxed_in": "r²SCAN", "starting_structure": "a calculated one from the Alexandria database"}, "values": {"mean_charges_e": {"Mg": 1.55, "Ag": -1.62, "Ga": -1.52}, "mean_basin_volumes_Å3": {"Mg": 6.5, "Ag": 30.3, "Ga": 30.5}}, "ground_state": {"method": "r²SCAN", "program": "our DFT code", "energy_above_hull_meV_per_atom": 42, "magnetic_order": "none"}, "run_times": {"this_property": ["Our DFT code, r²SCAN single point with Bader charges (6 atoms, 864 k-points): 14 s on 4 vCPUs (AMD EPYC)."]}}